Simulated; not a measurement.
{"formula": "BaGe(PO4)2", "space_group": "C2/m", "property": "point defect", "of": {"defect": "N on O's site", "site": ["O", "8j", 0.0189, 0.253, 0.3244]}, "method": {"name": "HSE06 supercell at one k-point, with the atoms held where r²SCAN left them after a search in PBEsol, and corrected for its size", "program": "VASP 6.6.1, with our DFT code for the band gap and the permittivities, and pydefect 0.10.1 for the correction", "known_error": "Only two deep acceptors' levels were checked, which were 0.06 and 0.13 eV deeper than measured."}, "notes": ["Only the nearest neighbours are listed, so longer bonds may be left out.", "The remaining notes are on the crystal's structure and ground state.", "The gap in r²SCAN is typically 20 to 30% too narrow, by our tests."], "caution": "Some of these results are doubtful; see the notes after them.", "structure": {"cell": {"a": 7.978, "b": 5.091, "c": 7.735, "beta": 95.07}, "sites": [["Ba", "2a", 0, 0, 0], ["Ge", "2c", 0, 0, 0.5], ["P", "4i", 0.3694, 0, 0.696], ["O", "4i", 0.2291, 0, 0.5493], ["O", "4i", 0.3174, 0, 0.8794], ["O", "8j", 0.0189, 0.253, 0.3244]], "relaxed_in": "r²SCAN", "starting_structure": "a measured one from the Crystallography Open Database"}, "values": {"host_band_gap_eV": 6.54, "stable_charges": [0, -1], "further_charges_may_be_stable": true, "transition_levels": [{"charges": "0/-1", "above_valence_band_eV": 2.63, "below_conduction_band_eV": 3.91}]}, "ground_state": {"method": "r²SCAN", "program": "our DFT code", "energy_above_hull_meV_per_atom": 0, "magnetic_order": "none"}, "notes_on_the_results": {"notes": ["Charges from +1 to −1 were calculated, in a supercell of 96 atoms whose images lie 10.6 Å apart. There, at one mean-value k-point, away from Γ, VASP relaxed ten defect structures with PBEsol, and then, with r²SCAN, the best at each charge that the defect held. A relaxation stops, often at its first step in the second functional, once it is predicted to gain under 4 meV more in the first or 8 meV in the second, and that gain is counted. One that runs out of steps may have up to 50 meV left. The size correction (after Kumagai and Oba) uses a static permittivity of 7.1 to 10.5 by axis. Of three sites it is on the one that is lowest at a charge of −1, by 0.34 and 0.71 eV in PBEsol. Its other charges were started only there, and on another site its levels may differ.", "VASP then ran HSE06 on three of the defect's structures and on the perfect cell, with the atoms held. Those are the states that were stable in r²SCAN or might become so, and the hybrid hasn't tested any other charge. The valence-band top is the perfect cell's highest level, moved by r²SCAN's step from its k-point to the true top, and the gap of 6.5 eV is HSE06's by our DFT code.", "The study in r²SCAN has these doubts. At a charge of +1, but for the move of the valence-band top to HSE06's, holes are bound hardly more deeply than in the perfect crystal, if at all, and may lie on the host. So that charge isn't counted. Whether a charge more positive than 0 is stable isn't known, since that turns on an energy that this method can't give. The hybrid ran only on its structures, so a level beside a charge of +1 isn't settled here either.", "As the Fermi level rises through the gap, the defect's charge goes from 0 to −1. (0/−1) lies 2.63 eV above the valence-band top and 3.91 eV below the conduction-band bottom. No positive state was found to be stable in the gap (though the crossing (+1/0) lies only 0.32 eV inside the valence band).", "Counting from the valence-band top, the study from r²SCAN's energies, in the same gap, has (+1/0) at 0.29 eV; (0/−1) at 2.72 eV. Not all of that study's levels are settled.", "At a charge of −1, it has 1 P at 1.56 Å and 1 Ge at 1.81 Å, where O had 1 P at 1.56 Å and 1 Ge at 1.89 Å. At a charge of 0, with one unpaired electron and 77% of the atoms' spin on one N, it has 1 P at 1.64 Å and 1 Ge at 1.92 Å, where O had 1 P at 1.56 Å and 1 Ge at 1.89 Å.", "At a charge of +1, HSE06 leaves a force of 1.6 eV/Å, net of any in the perfect cell, on an atom of a localised state that misses being stable by 0.32 eV, so that state might gain up to some tenths of an eV by relaxing.", "HSE06 often makes so wide a gap too narrow, by a few tenths of an eV or, in the widest, by over 2 eV, so levels may lie further from one edge or both than is given, and one just inside the true gap may be missed."]}, "run_times": {"this_property": ["Our DFT code, r²SCAN single point (12 atoms, 64 k-points): 8 s on 4 vCPUs (AMD EPYC).", "Our DFT code, HSE06 single point with band energies (12 atoms, 36 k-points, bands at 2 k-points): 40 s on 16 vCPUs (AMD EPYC).", "Our DFT code, r²SCAN single point with band energies (12 atoms, 147 k-points, bands at 4 k-points): 11 s on 4 vCPUs (AMD EPYC).", "Our DFT code, r²SCAN DFPT Γ-point phonons, permittivity and Born charges with their ground state (12 atoms, 64 k-points, further k-points of its own for the field's response): 19 s on 16 vCPUs (AMD EPYC).", "pydefect, finite-size charge corrections, 12 runs: 2 to 4 s each on 4 vCPUs, summing to 36 s.", "Its runs, timed or not, include those on the perfect crystal, and the semilocal search for the defect's structures."]}}